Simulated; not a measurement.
{"formula": "Ba2Mg7H18", "space_group": "P-1", "property": "spin–orbit splittings at the band edges", "method": {"name": "r²SCAN with spin–orbit coupling", "program": "dft", "known_error": "In our tests on 11 semiconductors with no atom heavier than tellurium, r²SCAN's split-off energies were typically 5% under the measured ones (in Carrier and Wei, arXiv:cond-mat/0403409), while its gaps are usually too narrow, and its spin splittings have had only one test against measurement (Sakano et al., arXiv:1205.3005)."}, "notes": ["The bands, and so the gap, were made self-consistent with spin–orbit coupling, with no atom moved.", "The crystal has an inversion, which with time reversal keeps every level twofold, so no band's spins are split.", "Coordinates of k are in the reciprocal axes of the conventional cell.", "The remaining notes are on the crystal's structure and ground state.", "The gap in r²SCAN is typically 20 to 30% too narrow, by our tests."], "structure": {"cell": {"a": 6.814, "b": 7.018, "c": 7.246, "alpha": 94.03, "beta": 92.49, "gamma": 116.35}, "sites": [["Ba", "2i", 0.3155, 0.687, 0.1315], ["Mg", "1a", 0, 0, 0], ["Mg", "2i", 0.1763, 0.3764, 0.6919], ["Mg", "2i", 0.1865, 0.8651, 0.6759], ["Mg", "2i", 0.3915, 0.2665, 0.3766], ["H", "2i", 0.0752, 0.2801, 0.9241], ["H", "2i", 0.0969, 0.1336, 0.2574], ["H", "2i", 0.0998, 0.599, 0.7812], ["H", "2i", 0.107, 0.7732, 0.4246], ["H", "2i", 0.2752, 0.0026, 0.9369], ["H", "2i", 0.2953, 0.1731, 0.6196], ["H", "2i", 0.3244, 0.5109, 0.4742], ["H", "2i", 0.471, 0.5559, 0.818], ["H", "2i", 0.4916, 0.9237, 0.6831]], "relaxed_in": "r²SCAN", "starting_structure": "a guess, made by putting other elements into another crystal's structure, and relaxing or resizing it with learned potentials"}, "values": {"r²SCAN_gap_without_the_coupling_eV": 4.38, "r²SCAN_gap_with_the_coupling_eV": 4.38, "valence_top_at": "zone-boundary point k = (0, 0, 0.5)", "conduction_bottom_at": "near k = (−0.42, 0.04, 0.46)", "valence_spin_splitting_meV": 0, "valence_spin_splitting_coefficient_α_eV_Å": 0, "conduction_spin_splitting_meV": 0, "conduction_spin_splitting_coefficient_α_eV_Å": 0}, "ground_state": {"method": "r²SCAN", "program": "dft", "energy_above_hull_meV_per_atom": 0, "magnetic_order": "none"}, "notes_on_the_results": {"notes": ["Without the coupling, neither edge is a threefold level that lies clear of the other bands, so no split-off energy is given."]}, "run_times": {"this_property": ["r²SCAN+SOC single point with band energies (27 atoms, 36 k-points, with a search for the band edges over many further k-points): 14 s on 16 vCPUs (Intel Xeon)."]}}